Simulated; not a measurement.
{"formula": "Na2Te", "space_group": "Fm-3m", "property": "the gap in a hybrid whose share of exact exchange follows the crystal's screening", "method": {"name": "a dielectric-dependent hybrid, starting from the crystal as relaxed in r²SCAN+rVV10", "program": "dft", "run_in": "DD-r²SCANH with spin–orbit coupling", "in_general": "DD-r²SCANH is r²SCAN with a share 1/ε∞ of exact exchange at every range. Elements beyond Ni bring spin–orbit coupling, except beside some lanthanides. Zero-point motion, narrowing wide gaps by up to 1 eV, is omitted. Allowing for both, over 39 solids (Riemelmoser et al., 2026, Nat. Commun. 17, 8323) its mean error was 0.1 eV for gaps under 4.5 eV and 0.4 above. HSE06 rivals it only below 2 eV. The DFT code gives the permittivity and the levels, and our own scripts find the band edges among them.", "caveats": ["This hybrid has no fitted number, but its authors chose r²SCAN as its base by agreement with measured band gaps, and this crystal may have been among those compared."]}, "notes": ["That share is the inverse of the electronic permittivity, which by perturbation theory in r²SCAN is 3.89."], "structure": {"cell": {"a": 7.239}, "sites": [["Na", "8c", 0.25, 0.25, 0.25], ["Te", "4a", 0, 0, 0]], "relaxed_in": "r²SCAN+rVV10", "starting_structure": "a measured one from the Crystallography Open Database"}, "values": {"band_gap_by_DD-r²SCANH_in_eV": 3.66, "excess_of_the_least_direct_gap_over_the_band_gap_by_DD-r²SCANH_in_eV": 0, "electronic_permittivity_by_r²SCAN": 3.89}, "notes_on_the_results": {"notes": ["The DFT code calculated the crystal as relaxed in r²SCAN+rVV10, with no atom moved, in the dielectric-dependent hybrid DD-r²SCANH, which here is r²SCAN with 25.7% exact exchange at every range.", "Band gap in DD-r²SCANH, with spin–orbit coupling: 3.66 eV, direct, at Γ. Without the coupling the band gap is 3.92 eV."]}, "run_times": {"this_calculation": ["r²SCAN DFPT permittivity and Born charges with their ground state (3 atoms, 6×6×6 k-mesh, 6×6×6 k-mesh for the field's response in a reduced basis): 22 s on 4 vCPUs (AMD EPYC).", "r²SCAN-based global hybrid single point with band energies (3 atoms, 5×5×5 k-mesh, bands at 2 k-points): 6 s on 16 vCPUs (AMD EPYC).", "r²SCAN+SOC single point with band energies (3 atoms, 4×4×4 k-mesh, with a search for the band edges over many further k-points): 6 s on 4 vCPUs (AMD EPYC).", "r²SCAN-based global hybrid+SOC single point (3 atoms, 5×5×5 k-mesh): 16 s on 16 vCPUs (AMD EPYC).", "Together these used 7.7 vCPU-minutes."]}}